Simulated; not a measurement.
{"formula": "PrPdSn", "space_group": "Pnma", "property": "plasma frequency and Fermi velocity", "method": {"name": "r²SCAN", "program": "Our DFT code and BoltzTraP2 26.3.1", "known_error": "In our tests on 28 metals, its plasma frequencies missed the measured ones by 13% in the median and were mostly too high, most of all in the magnets Fe and FeSn, at 1.7 and 2.6 times the measured."}, "notes": ["BoltzTraP2 interpolated the bands from 2142 irreducible k-points. The sums over the Fermi surface are at 300 K, without spin–orbit coupling. The plasma frequency is Drude's, unscreened. All electrons are taken to have one mean free path λ, which isn't calculated. Correlations that make electrons heavier are left out.", "The remaining notes are on the crystal's structure and ground state.", "Pr is calculated as trivalent, with its 4f electrons held in the core, so their moment and levels are left out. Its PAW file is pslibrary's, regenerated with an added f projector that was set by agreement with VASP.", "The ground state's values with spin–orbit coupling are our DFT code's without it, plus the changes that VASP finds in r²SCAN, since our DFT code can't add it with our PAW files that hold 4f electrons in the core."], "values": {"plasma_frequency_eV": 3.2, "rms_fermi_velocity_1e5_m_per_s": 3.74, "resistivity_times_mean_free_path_1e-16_ohm_m2": 19.6, "lowest_plasma_frequency_eV": 2.83, "highest_plasma_frequency_eV": 3.73, "resistivity_times_mean_free_path_along_best_axis_1e-16_ohm_m2": 13.3, "resistivity_times_mean_free_path_along_worst_axis_1e-16_ohm_m2": 25.9}, "structure": {"cell": {"a": 7.588, "b": 4.726, "c": 7.999}, "sites": [["Pr", "4c", -0.0124, 0.25, 0.2019], ["Pd", "4c", 0.1971, 0.25, 0.5836], ["Sn", "4c", 0.3115, 0.25, 0.9119]], "relaxed_in": "r²SCAN", "starting_structure": "a measured one from the Crystallography Open Database"}, "ground_state": {"method": "r²SCAN", "program": "our DFT code", "energy_above_hull_meV_per_atom": 0, "magnetic_order_without_4f_moments": "none"}, "notes_on_the_results": {"notes": ["The plasma frequency is 3.73 eV along b, 2.98 along c and 2.83 along a, with a root mean square of 3.20. On their own k-mesh, these sums have 0.67 states per eV and atom at the Fermi level.", "The resistivity times λ is 13.3 × 10⁻¹⁶ Ω m² along b, 25.4 along a and 25.9 along c, with a harmonic mean of 19.6."]}, "run_times": {"this_property": ["Our DFT code, r²SCAN single point with band energies, 10 runs (12 atoms, 160 k-points): from 10 s (bands at 60 k-points) to 51 s (bands at 1,071 k-points) on 16 vCPUs (AMD EPYC), summing to 4.5 min.", "BoltzTraP2, band interpolation and Boltzmann transport, 5 runs (12 atoms, 6 bands): from 3 s (60 irreducible k-points) to 34 s (2,142 irreducible k-points) on 4 vCPUs (AMD EPYC), summing to 50 s.", "Together these used 75 vCPU-minutes."]}}